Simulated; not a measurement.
{"formula": "Mg3Pd4In4", "space_group": "Immm", "property": "Bader charges", "method": {"name": "r²SCAN, with Bader's analysis of the density", "program": "our DFT code", "known_error": "In our tests on over 100 crystals, our DFT code's and VASP's mean charges of an element differed by 0.01 e in the median, and by about 0.3 e at most, in perchlorates, where our DFT code's match a calculation with all the electrons."}, "notes": ["Sites are numbered by element in the order of the structure's list, and are given only where an element's atoms differ by 0.05 e or more.", "A Bader charge is not an oxidation state: in a salt it's usually smaller, and in an alloy it also counts how the atoms share the space.", "Our own script averages the atoms' charges, and gives any maximum of the density on a bond between two like atoms of a non-metal or metalloid to those atoms.", "Electrons between the atoms, as in an electride, count as an atom's unless the density has a maximum there."], "values": {"mean_charges_e": {"Mg": 1.56, "Pd": -1.37, "In": 0.19}, "charges_of_unlike_sites_e": {"Pd1": -1.7, "Pd2": -1.03}, "mean_basin_volumes_Å3": {"Mg": 6.4, "Pd": 25.5, "In": 21.7}}, "structure": {"cell": {"a": 3.182, "b": 8.035, "c": 16.28}, "sites": [["Mg", "2a", 0, 0, 0], ["Mg", "4j", 0.5, 0, 0.4065], ["Pd", "4h", 0, 0.2107, 0.5], ["Pd", "4i", 0, 0, 0.262], ["In", "8l", 0, 0.3072, 0.3403]], "relaxed_in": "r²SCAN", "starting_structure": "a calculated one from the Alexandria database"}, "ground_state": {"method": "r²SCAN", "program": "our DFT code", "energy_above_hull_meV_per_atom": 69, "magnetic_order": "none"}, "run_times": {"this_property": ["Our DFT code, r²SCAN single point with Bader charges (11 atoms, 480 k-points): 12 s on 16 vCPUs (AMD EPYC)."]}}